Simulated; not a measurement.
{"formula": "Nb2Ni3Pt3", "space_group": "R32", "property": "orbital make-up of the electronic states", "method": {"name": "r²SCAN, with Löwdin's projections of the states", "program": "our DFT code", "known_error": "In our tests on 61 crystals, our DFT code and VASP agreed within 0.05 eV on a centre and 1 point on a share nine times in ten, but another choice of orbitals often changes a share by 10 to 60% of itself, and typically moves a centre by 0.1 eV, or by 0.3 for an early metal's d and 0.7 for a metal's p."}, "notes": ["Our DFT code projects the states on free atoms' orbitals, made orthogonal by Löwdin's method, and our own script averages over energy, so counts and shares are approximate.", "A shell's centre is the mean energy of the middle 80% of its filled states, over all its element's atoms, and its marks are the means around their 10% and 90% points. Its count includes its share of the bonds, so a formally empty shell has one too.", "Energies are from the Fermi level, and states are counted down to −12 eV, or −17 for Nb 4d. A shell may have gaps between its marks, so its centre is a mean and needn't be a level. Weight in a distant band can pull a mark far out, and the centre too.", "Densities of states are of both spins, and are converged to about 5%, except beside narrow peaks and in dips. Those at the Fermi level are averaged over about 0.1 eV, so beside a steep edge they take in its tail.", "The rest of the states lies in shells that aren't named, such as most elements' outer s, or in no orbital, as between the atoms. Most metals' empty p shells aren't projected on, so their neighbours' counts and shares take in part of that weight.", "These states are calculated without spin–orbit coupling, which would split Pt 5d."], "caution": "The crystal's structure or ground state is in some doubt; see the notes after the results.", "structure": {"cell": {"a": 7.102, "c": 7.776}, "sites": [["Nb", "6c", 0, 0, 0.2217], ["Ni", "9d", 0.2952, 0, 0], ["Pt", "9e", 0.7486, 0, 0.5]], "relaxed_in": "r²SCAN", "starting_structure": "a calculated one from the Alexandria database"}, "values": {"filled_shells": {"Nb 4d": {"electrons_per_atom": 4.2, "centre_eV": -3.03, "lower_mark_eV": -5.9, "upper_mark_eV": -0.6}, "Ni 3d": {"electrons_per_atom": 8.8, "centre_eV": -1.87, "lower_mark_eV": -4.0, "upper_mark_eV": -0.7}, "Pt 5d": {"electrons_per_atom": 8.9, "centre_eV": -3.88, "lower_mark_eV": -5.8, "upper_mark_eV": -1.1}}, "states_at_the_fermi_level_per_eV_per_atom": 0.62, "mean_states_per_eV_per_atom_in_ranges_from_the_fermi_level": {"−1.5 to 0 eV": 1.58, "−0.3 to 0 eV": 0.73, "0 to 0.3 eV": 0.52, "0 to 1.5 eV": 0.55}, "shares_at_the_fermi_level_percent": {"Ni 3d": 41, "Nb 4d": 27, "Pt 5d": 20, "the rest": 12}, "states_at_the_fermi_level_per_eV_per_atom_of_its_element": {"Nb 4d": 0.67, "Ni 3d": 0.69, "Pt 5d": 0.34}}, "ground_state": {"method": "r²SCAN", "program": "our DFT code", "energy_above_hull_meV_per_atom": 94, "magnetic_order": "antiferromagnetic", "kind_of_order_is_decided_in_this_method": false}, "notes_on_the_results": {"notes": ["Within 1.5 eV of the Fermi level the density of states, per eV and atom and averaged over about 0.1 eV, is highest (2.85) at −1.25 eV. It stays above half of that from −1.88 to −0.83 eV, which reaches beyond those 1.5 eV. Within 1.5 eV of the Fermi level it is lowest (0.087) at +0.65 eV.", "The remaining notes are on the crystal's structure and ground state.", "The magnetic order is undecided, since the lowest states are too close to rank with confidence. DFT often gives a metal weak moments that the real one lacks, so this one's may not be real."]}, "run_times": {"this_property": ["Our DFT code, r²SCAN single point with density of states (16 atoms, 240 k-points, 1,400-point k-mesh for the density of states, spin-polarised): 4.3 min on 16 vCPUs (AMD EPYC)."]}}